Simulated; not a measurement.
{"formula": "Pb(OH)I", "space_group": "Pnma", "property": "doping limits", "method": {"name": "r²SCAN supercells of the charged native defects, at one k-point, corrected for their size, and set against HSE06's band edges", "program": "VASP 6.6.1, with our DFT code for the band edges and the permittivity, and pydefect 0.10.1 for the correction", "known_error": "Where two crystals' limits differed by 0.75 eV or more, the one with the lower value had reached the higher measured carrier density in 26 of 26 p-type pairs, mostly against three oxides, and 36 of 47 n-type ones, and in wide gaps the limits can be too hopeful by 0.7 eV or more."}, "notes": ["A limit is the Fermi level at which the first of these native defects costs nothing, and says nothing of whether a dopant dissolves or is shallow. The growth may be as rich in I as the element is at 0 K, and isn't limited by the hot gas.", "The remaining notes are on the crystal's structure and ground state.", "The gap in r²SCAN is typically 20 to 30% too narrow, by our tests.", "With spin–orbit coupling a gap in r²SCAN is usually too narrow, so it needn't be nearer the real one than the gap without."], "caution": "Some of these results are doubtful; see the notes after them.", "structure": {"cell": {"a": 7.913, "b": 4.233, "c": 10.558}, "sites": [["Pb", "4c", 0.1803, 0.25, 0.0794], ["O", "4c", 0.3858, 0.25, 0.4656], ["H", "4c", 0.3145, 0.25, 0.3911], ["I", "4c", 0.4483, 0.25, 0.819]], "relaxed_in": "r²SCAN", "starting_structure": "a calculated one from the Materials Project"}, "values": {"host_band_gap_eV": 3.68, "p_type_limit_above_valence_band_eV": 0.66, "n_type_limit_below_conduction_band_eV": 1.45, "growth_for_these_limits": "the best for each doping", "are_only_lower_bounds": true}, "ground_state": {"method": "r²SCAN", "program": "our DFT code", "energy_above_hull_meV_per_atom": 0, "magnetic_order": "none"}, "notes_on_the_results": {"notes": ["The limits are from vacancies of Pb, O, H and I; the vacancy of a whole OH group; interstitial Pb, O, H and I; the antisites Pb on O, Pb on H, Pb on I, O on Pb, O on H, O on I, H on Pb, H on O, H on I, I on Pb, I on O and I on H. Net charges are in brackets, with any spin. The elements' usual charges are no guide here, so each is taken with its electrons paired at growing charges of both signs, up to one that is too great for it, and beyond 4 only as far as its ions' full charges lead. Unpaired electrons are tried where one of those states has a level for them. A listed state needn't be the defect's stable one anywhere in the gap, and at a high charge may include carriers that the host traps beside it. A defect that rebuilds its bonds in a way that wasn't calculated may cost less, which would make a limit too hopeful. No group was calculated as an interstitial. The supercell has 64 atoms, and its images lie 11.6 Å apart. There, at one mean-value k-point, away from Γ, VASP relaxed 237 defect structures with PBEsol, and then, with r²SCAN, each defect's best at each charge that it held. A relaxation stops, often at its first step in the second functional, once it is predicted to gain under 4 meV more in the first or 8 meV in the second, and that gain is counted. One that runs out of steps may have up to 50 meV left. The size correction (after Kumagai and Oba) uses a static permittivity of 16 to 40 by axis.", "Aligned by the mean electrostatic potential, HSE06's valence-band top lies 0.34 eV below r²SCAN's, and its conduction-band bottom 0.11 eV above r²SCAN's, whose gap is 3.23 eV with the supercell's settings. These values leave out spin–orbit coupling, which narrows the ground state's gap by 0.61 eV. The chemical potentials are bounded by the crystal's competing phases, calculated in our DFT code with r²SCAN at 0 K, and by H₂ and O₂ at 1000 K and 1 bar, with free energies from CODATA and the NIST-JANAF tables. Any lower form of its own formula is ignored.", "p-type limit: 0.66 eV, counted from the valence-band top into the gap. With the Fermi level there, the OH vacancy (+) costs nothing. This is in the growth that favours p-type doping most, with chemical potentials, counted from the elements at 0 K, of −1.87 eV for Pb, −1.10 eV for O, −1.02 eV for H and −0.22 eV for I, in equilibrium with O₂ gas at 1000 K and 1 bar, solid H₂O from the Materials Project and solid PbI₂ from the Materials Project.", "In that growth, with the Fermi level at the valence-band top, the formation energies, in the order in which the donors would pin it, are −0.66 eV for the OH vacancy (+), −0.48 eV for the I vacancy (+), −0.47 eV for interstitial H (+), −1.02 eV for Pb on I (3+), −0.24 eV for Pb on O (4+), −0.10 eV for interstitial Pb (2+), −0.06 eV for the O vacancy (2+), 0.10 eV for interstitial Pb (3+, spin 1/2), 0.15 eV for H on I (2+), 0.38 eV for Pb on H (2+, spin 1/2), 1.20 eV for Pb on O (6+), 0.76 eV for Pb on H (3+), 0.78 eV for I on O (3+), 1.19 eV for I on H (4+), 0.98 eV for I on H (3+, spin 1/2), 1.07 eV for I on Pb (3+), 0.72 eV for Pb on I (2+, spin 1/2), 1.10 eV for interstitial I (3+), 0.78 eV for I on H (2+), 1.36 eV for O on I (3+), 1.36 eV for Pb on O (3+, spin 1/2), 1.43 eV for interstitial O (3+, spin 1/2), 1.03 eV for I on O (2+, spin 1/2), 1.04 eV for O on I (2+, spin 1/2), 1.04 eV for interstitial O (2+), 1.54 eV for I on Pb (2+, spin 1/2), 0.82 eV for interstitial I (+), 2.63 eV for O on H (3+), 1.83 eV for O on H (2+, spin 1/2), 1.00 eV for Pb on H (+), 1.01 eV for O on I (+), 2.03 eV for Pb on O (2+), 1.28 eV for I on H (+, spin 1/2), 1.32 eV for I on O (+), 1.36 eV for interstitial O (+, spin 1/2), 1.44 eV for H on O (+), 1.68 eV for I on Pb (+), 1.84 eV for O on H (+, spin 1), 2.00 eV for the H vacancy (+), 2.24 eV for interstitial Pb (+, spin 1/2), 2.39 eV for the O vacancy (+, spin 1/2), 2.89 eV for Pb on I (+) and 4.30 eV for Pb on O (+, spin 1/2). Where a defect costs more at a greater charge, by these energies it never takes that charge with the Fermi level in the gap. For Pb on I (5+) and O on Pb (2+) there is only a rough estimate from PBEsol, by which each would pin the Fermi level later. Around the OH vacancy (+), its 3 nearest Pb (at first 2.64 Å away) move about 0.25 Å outwards, and its 2 nearest O (at first 3.19 Å away) move about 0.25 Å inwards, counted from where the group's middle was.", "n-type limit: 1.45 eV, counted from the conduction-band bottom into the gap. With the Fermi level there, the Pb vacancy (2−) and the H vacancy (−) cost nothing. This is in the growth that favours n-type doping most, with chemical potentials, counted from the elements at 0 K, of −1.09 eV for Pb, −1.79 eV for O, −0.71 eV for H and −0.61 eV for I, in equilibrium with H₂ gas at 1000 K and 1 bar and solid PbI₂ from the Materials Project.", "In that growth, with the Fermi level at the conduction-band bottom, the formation energies, in the order in which the acceptors would pin it, are −2.90 eV for the Pb vacancy (2−), −1.45 eV for the H vacancy (−), −1.20 eV for H on Pb (−), −2.89 eV for I on Pb (3−), −2.43 eV for O on H (3−), −1.36 eV for interstitial O (2−), −1.63 eV for H on Pb (3−), −0.50 eV for O on I (−), −1.48 eV for O on Pb (3−, spin 1/2), −0.89 eV for I on Pb (2−, spin 1/2), −0.74 eV for I on H (2−), −1.04 eV for O on I (3−), −0.59 eV for O on I (2−, spin 1/2), −0.50 eV for O on Pb (2−), −0.48 eV for O on H (2−, spin 1/2), −0.96 eV for O on I (4−, spin 1/2), −0.85 eV for the I vacancy (4−, spin 1/2), −0.18 eV for H on Pb (2−, spin 1/2), −0.31 eV for H on I (4−), 0.13 eV for the OH vacancy (3−), 0.20 eV for the OH vacancy (2−, spin 1/2), 0.35 eV for Pb on I (3−), 0.48 eV for the I vacancy (3−), 0.50 eV for H on I (3−, spin 1/2), 0.33 eV for the OH vacancy (−), 1.47 eV for I on O (3−), 1.01 eV for the I vacancy (2−, spin 1/2), 1.66 eV for H on O (3−), 1.16 eV for the O vacancy (2−), 0.59 eV for interstitial H (−), 0.62 eV for the Pb vacancy (−, spin 1/2), 1.46 eV for Pb on I (2−, spin 1/2), 1.59 eV for H on I (2−), 1.71 eV for I on O (2−, spin 1/2), 0.90 eV for interstitial O (−, spin 1/2), 2.20 eV for interstitial Pb (2−), 2.23 eV for H on O (2−, spin 1/2), 1.25 eV for I on Pb (−), 1.33 eV for O on H (−), 1.41 eV for I on H (−, spin 1/2), 1.43 eV for the I vacancy (−), 1.60 eV for the O vacancy (−, spin 1/2), 1.64 eV for I on O (−), 3.61 eV for Pb on O (2−), 2.21 eV for H on I (−, spin 1/2), 2.33 eV for O on Pb (−, spin 1/2), 2.38 eV for Pb on H (−), 2.38 eV for H on O (−), 2.69 eV for Pb on I (−), 3.16 eV for interstitial Pb (−, spin 1/2) and 4.34 eV for Pb on O (−, spin 1/2). Where a defect costs more at a greater charge, by these energies it never takes that charge with the Fermi level in the gap. For interstitial Pb (4−), interstitial O (4−), interstitial I (−), interstitial I (3−), Pb on O (4−), Pb on H (3−), O on Pb (4−), a lower form of H on I (2−) and I on H (4−) there is only a rough estimate from PBEsol, by which each would pin the Fermi level later. Around the Pb vacancy (2−), its 3 nearest O (at first 2.38 to 2.49 Å away) move about 0.25 Å outwards.", "HSE06 often falls short in a gap this wide. DD-RSH-CAM, a hybrid whose exact exchange follows the crystal's screening in r²SCAN, puts the band edges 4.2 eV apart, by our DFT code and without spin–orbit coupling. In oxides that is often 0.5 eV or more too wide. With its edges in place of HSE06's, the same defects would give a p-type limit of 0.95 eV and an n-type limit of 1.70 eV. In our tests on four oxides and nitrides, published n-type limits lay within about 0.2 eV of DD-RSH-CAM's, and three p-type ones between the two hybrids'.", "The Pb vacancy (2+), the O vacancy (4+), the O vacancy (3+), the H vacancy (3+), the H vacancy (2+), the I vacancy (3+), the I vacancy (2+), the OH vacancy (3+), the OH vacancy (2+), interstitial Pb (4+), interstitial O (4+), interstitial H (3+), interstitial H (2+), interstitial I (2+), Pb on O (5+), Pb on I (4+), O on Pb (4+), H on Pb (+), H on O (3+), H on O (2+), H on I (4+), H on I (3+) and I on O (4+) are left out, since each doesn't hold that charge here, and takes electrons from the valence band or from distant atoms. The Pb vacancy (4−), the Pb vacancy (3−), the O vacancy (4−), the O vacancy (3−), the H vacancy (3−), the H vacancy (2−), interstitial H (3−), interstitial H (2−), O on Pb (6−), O on Pb (5−), I on Pb (5−) and I on Pb (4−) are left out, since each doesn't hold that charge here, and gives electrons to the conduction band or to distant atoms. The Pb vacancy (+) is left out, since it gave no energy, so a limit may in truth lie deeper in the gap. Whether a defect holds a charge was tested only in PBEsol or r²SCAN, so a state that is left out might be held with the Fermi level between r²SCAN's band edge and HSE06's. One of the runs for O on Pb (4−) gave no usable energy, so a cheaper form may have been missed. A hole or an electron in a wide orbital that is made of a band's own states is taken to move with that band's edge from r²SCAN to HSE06. The formation energies above include that change, which is 0.67 eV for the H vacancy (+), 0.34 eV for interstitial Pb (3+, spin 1/2), 0.34 eV for interstitial O (3+, spin 1/2), 0.67 eV for interstitial I (3+), 0.67 eV for Pb on O (6+), 0.67 eV for Pb on H (3+), 0.67 eV for O on H (3+), 0.67 eV for O on I (3+), 0.34 eV for O on I (2+, spin 1/2), 0.34 eV for I on H (3+, spin 1/2) and 0.34 eV for the Pb vacancy (−, spin 1/2)."]}, "run_times": {"this_property": ["Our DFT code, r²SCAN single point, 2 runs (16 atoms): 11 s (36 k-points) and 21 s (120 k-points) on 4 vCPUs (AMD EPYC).", "Our DFT code, HSE06 single point with band energies (16 atoms, 20 k-points, bands at 7 k-points): 1.8 min on 16 vCPUs (AMD EPYC).", "Our DFT code, r²SCAN single point with band energies (16 atoms, 72 k-points, bands at 4 k-points): 24 s on 4 vCPUs (Intel Xeon).", "Our DFT code, r²SCAN DFPT Γ-point phonons, permittivity and Born charges with their ground state (16 atoms, 36 k-points, further k-points of its own for the field's response): 91 s on 16 vCPUs (Intel Xeon).", "Our DFT code, r²SCAN DFPT Γ-point phonons with their ground state (16 atoms, 120 k-points): 77 s on 16 vCPUs (Intel Xeon).", "pydefect, finite-size charge corrections, 334 runs: 2 to 4 s each on 4 vCPUs, summing to 13 min.", "Our DFT code, r²SCAN DFPT permittivity and Born charges with their ground state (16 atoms, 36 k-points, further k-points of its own for the field's response): 23 s on 16 vCPUs (AMD EPYC).", "Our DFT code, RPA@r²SCAN dielectric matrix at one q-point with its ground state (16 atoms, 2 k-points, 1,475 empty bands, 150 eV screening cutoff): 63 s on 16 vCPUs (Intel Xeon).", "Our DFT code, DD-RSH-CAM single point (16 atoms, 20 k-points): 78 s on 16 vCPUs (Intel Xeon).", "Our DFT code, DD-RSH-CAM's screened stand-in single point with band energies (16 atoms, 20 k-points, bands at 7 k-points): 3.1 min on 16 vCPUs (Intel Xeon).", "Its runs, timed or not, include those on the perfect crystal, and any on an element, but not those behind its hull of competing phases."]}}